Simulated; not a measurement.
{"formula": "Rb2AgPuBr6", "space_group": "P2_1/c", "property": "magnetic ground state among collinear orders", "method": {"name": "r²SCAN+U (U = 1 eV on Pu)", "program": "dft", "known_error": "Our tests don't give its error for the magnetic order of a compound of Np or Pu, and it can choose the wrong order, or give one to a crystal that really has none."}, "notes": ["The moments are spins alone, and a site's is that within a sphere whose radius is about 0.4 of its atom's shortest bond.", "The values with spin–orbit coupling rest on a further run, with no atom moved and the spins started along c. All the others leave it out. A small change in an actinide's spin doesn't show that the coupling matters little.", "The moments on plutonium are the spins alone, without the orbital moment, which opposes the spin and is usually as large or larger. The real moments on plutonium, and their order, may be quite different, or they may vanish. With five 5f electrons plutonium's real moment is about 1 μB at most, and with six it is zero, so a larger spin here doesn't mean a larger real moment."], "caution": "Some of these results are doubtful; see the notes after them.", "values": {"magnetic_order": "ferromagnetic", "kind_of_order_is_decided_in_this_method": false, "net_moment_μB_per_formula_unit": 5.0, "magnetisation_T": 0.17, "site_moments_μB": {"Pu": 4.81}, "with_spin_orbit": {"sizes_of_spin_moments_μB": {"Pu": 4.65}, "net_spin_moment_μB_per_formula_unit": 4.86}, "without_it_on_the_same_k_points": {"sizes_of_spin_moments_μB": {"Pu": 4.81}, "net_spin_moment_μB_per_formula_unit": 5.0}, "list_of_orders": [{"order": "parallel spins", "energy_meV_per_magnetic_atom": 0}, {"order": "spins opposed in all of the Pu–Pu pairs at 7.73 Å and half at 7.88 Å", "energy_meV_per_magnetic_atom": 0.0}, {"order": "spins opposed in none of the Pu–Pu pairs at 7.73 Å and half at 7.88 Å", "energy_meV_per_magnetic_atom": 0.0}, {"order": "spins opposed in all of the Pu–Pu pairs at 7.73 Å and none at 7.88 Å", "energy_meV_per_magnetic_atom": 0.1}]}, "structure": {"cell": {"a": 7.732, "b": 8.104, "c": 13.518, "beta": 124.3}, "sites": [["Rb", "4e", 0.2262, 0.0695, 0.749], ["Ag", "2a", 0, 0, 0], ["Pu", "2d", 0.5, 0, 0.5], ["Br", "4e", 0.1565, 0.1989, 0.458], ["Br", "4e", 0.2651, 0.703, 0.4609], ["Br", "4e", 0.3273, 0.0124, 0.247]], "relaxed_in": "r²SCAN+U (U = 1 eV on Pu)", "starting_structure": "a calculated one from the Alexandria database"}, "ground_state": {"method": "r²SCAN+U", "program": "dft", "energy_above_hull_meV_per_atom": 17}, "notes_on_the_results": {"notes": ["By their coarse meshes of k-points, the list's energies can be several meV off.", "The magnetic order is undecided, since the lowest states are too close to rank with confidence. One of them has opposed spins and no net moment, and the values are for another. The spins lie 7.7 Å or more apart and hardly couple, so they would be paramagnetic at all but the lowest temperatures.", "This is the lowest state found from six collinear starts. The list's distances and energies, per Pu, are from rougher runs with fewer k-points, on the structure relaxed from parallel spins. With the full k-points, and relaxed only where that promised a gain, the best other state of short period lies 0.2 meV per Pu higher. An order that turns over less often, as with two layers up and two down, or unevenly, as with one spin in four, lies closer to parallel spins, at +0.1 meV per Pu with the full k-points, but isn't counted as the best other state. The gap depends on the order: in r²SCAN+U and on the same k-points, another state, with opposed spins and no net moment, has a gap that is 0.09 eV wider. The list leaves out further states, from +0.3 up.", "The electrons with a U may settle in several states, and this is the lowest that a search found in this cell."]}}